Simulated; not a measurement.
{"formula": "Ag5Br4F2", "space_group": "C2/m", "property": "plasma frequency and Fermi velocity", "method": {"name": "r²SCAN+rVV10", "program": "The DFT code and BoltzTraP2 26.3.1", "known_error": "In our tests on 28 metals, its plasma frequencies missed the measured ones by 13% in the median and were mostly too high, most of all in the magnets Fe and FeSn, at 1.7 and 2.6 times the measured."}, "notes": ["BoltzTraP2 interpolated the bands from 621 irreducible k-points. The sums over the Fermi surface are at 300 K, without spin–orbit coupling. The plasma frequency is Drude's, unscreened. All electrons are taken to have one mean free path λ, which isn't calculated. Correlations that make electrons heavier are left out."], "caution": "The crystal's structure or ground state is in some doubt; see the notes after the results.", "structure": {"cell": {"a": 11.359, "b": 6.729, "c": 6.57, "beta": 93.8}, "sites": [["Ag", "2a", 0, 0, 0], ["Ag", "8j", 0.125, 0.2707, 0.5402], ["Br", "4i", 0.2088, 0, 0.2365], ["Br", "4i", 0.5579, 0, 0.2283], ["F", "4i", 0.1005, 0, 0.7314]], "relaxed_in": "r²SCAN+rVV10", "starting_structure": "a calculated one from the Alexandria database"}, "values": {"plasma_frequency_eV": 1.5, "rms_fermi_velocity_1e5_m_per_s": 2.06, "resistivity_times_mean_free_path_1e-16_ohm_m2": 47.8, "lowest_plasma_frequency_eV": 0.74, "highest_plasma_frequency_eV": 2.21, "resistivity_times_mean_free_path_along_best_axis_1e-16_ohm_m2": 24.3, "resistivity_times_mean_free_path_along_worst_axis_1e-16_ohm_m2": 169}, "ground_state": {"method": "r²SCAN+rVV10", "program": "dft", "energy_above_hull_meV_per_atom": 74, "magnetic_order": "none"}, "notes_on_the_results": {"notes": ["The plasma frequency is 2.21 eV at 27° from [101], 1.14 at 3° from [10−1] and 0.74 along b, with a root mean square of 1.50. On their own k-mesh, these sums have 0.46 states per eV and atom at the Fermi level.", "The resistivity times λ is 24.3 × 10⁻¹⁶ Ω m² at 25° from [101], 63.4 at 5° from [10−1] and 169 along b, with a harmonic mean of 47.8.", "The remaining notes are on the crystal's structure and ground state.", "The crystal's relaxation moved far from the starting structure.", "By the formula's charges, there are holes on its Ag or its anions, which r²SCAN+rVV10 may spread too far. So the real crystal may have moments or a gap, as most other salts with such holes do in our calculations."]}, "run_times": {"this_property": ["r²SCAN+rVV10 single point with band energies, 5 runs (11 atoms, 180 k-points): from 17 s (bands at 86 k-points) to 37 s (bands at 320 k-points) on 16 vCPUs, summing to 2.2 min.", "BoltzTraP2, band interpolation and Boltzmann transport, 3 runs (11 atoms, 3 bands): from 2 s (86 irreducible k-points) to 4 s (621 irreducible k-points) on 4 vCPUs (AMD EPYC), summing to 9 s.", "Together these used 36 vCPU-minutes."]}}